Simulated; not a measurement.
{"formula": "LiGd4AuO8", "space_group": "Cmmm", "property": "magnetocrystalline anisotropy and orbital moments", "method": {"name": "r²SCAN with spin–orbit coupling, in the projected form, by second variation, and then self-consistently", "program": "dft", "known_error": "On insulators of Gd and Eu in our tests, the results that passed our checks missed the measured anisotropy by up to 0.4 meV for each such atom. r²SCAN has no unique form for spins that can tilt. On 60 random magnets with small cells, in the DFT code but with older PAW data and coarser k-meshes, the spin–orbit part in its multicollinear form, which we trust less, differed from the projected form's by a median of 21%, and had the other sign for 6."}, "notes": ["A half-filled f shell has next to no orbital moment, so its own anisotropy is small. In our tests on gadolinium and on compounds of it and of europium, the results that passed our checks missed the measured anisotropy by up to 0.4 meV for each such atom in insulators, in r²SCAN, and by up to 1.8 in metals, in PBEsol.", "The anisotropy is for 0 K, and includes the dipolar energy. We haven't tested the orbital moments against measurements.", "The remaining notes are on the crystal's structure and ground state.", "The gap in r²SCAN is typically 20 to 30% too narrow, by our tests.", "r²SCAN can choose the wrong magnetic order, or give one to a crystal that really has none."], "values": {"anisotropy_constant_MJ_per_m3": 0.0006, "anisotropy_energy_meV_per_magnetic_atom": 0.0002, "hard_axis": "b", "direction_is_clear_of_the_known_error": false, "orbital_moments_μB": {"spins along c": {"Gd1": 0.015, "Gd2": 0.015}, "spins along a": {"Gd1": 0.015, "Gd2": 0.015}}}, "structure": {"cell": {"a": 5.569, "b": 11.803, "c": 5.569}, "sites": [["Li", "2a", 0, 0, 0], ["Gd", "4i", 0, 0.3492, 0], ["Gd", "4j", 0, 0.1512, 0.5], ["Au", "2c", 0.5, 0, 0.5], ["O", "8m", 0.25, 0.25, 0.2496], ["O", "8o", 0.2479, 0, 0.2479]], "relaxed_in": "r²SCAN", "starting_structure": "a guess, made by putting other elements into another crystal's structure, and relaxing or resizing it with learned potentials"}, "ground_state": {"method": "r²SCAN", "program": "dft", "energy_above_hull_meV_per_atom": 15, "magnetic_order": "antiferromagnetic"}, "notes_on_the_results": {"notes": ["In the calculated order, spins are opposed in all of the Gd1–Gd1 pairs at 3.56 Å and in all of the Gd2–Gd2 pairs at 3.57 Å. An element's sites are numbered as they come in the structure. The real crystal's pattern can be another.", "Spin–orbit coupling is added to the collinear state by second variation, and then self-consistently. In r²SCAN the spin moments within atomic spheres are Gd1 ±6.85, Gd2 ±6.85 μB. Without spin–orbit coupling, and on a rough k-mesh, the gap is about 2.3 eV. With the coupling, the narrowest in the self-consistent runs is 2.33 eV.", "The easiest direction comes out as c. Spins along a cost 0.0002 meV per magnetic atom more, and along b, the hardest, 0.0890. The barrier between the first two is K = 0.0006 MJ/m³. K is less than semilocal functionals can miss by for half-filled f shells, so which direction is easier isn't settled.", "In meV per magnetic atom, the energy along a less that along c is made of +0.0001 from spin–orbit coupling in second variation, +0.0000 from making it self-consistent and +0.0000 from the dipolar fields between the atoms (without a sample's shape). Half the change in each element's spin–orbit energy is Li +0.0000, Gd +0.0001, Au +0.0000, O +0.0000. That splits what two elements cause together equally between them, and would add up to the first part if second order were exact.", "Orbital moments are means over a site's atoms, projected on orthogonalised (Löwdin) atomic orbitals, in second variation, and positive where parallel to the atom's spin.", "The dipolar part is summed over the spin density of the run without spin–orbit coupling. It leaves out each atom's field on itself, taking an atom to be all the points that lie nearest to it.", "In its projected form, r²SCAN sees the spin density only along the direction that is being tested, so a tilt of the spins away from that direction has no exchange field.", "The finest k-mesh has 384 points, with a smearing of 0.05 eV. The directions are compared by their free energies at that smearing. The PAW data and the cutoff, of 594 eV, are the defaults of the DFT code."]}, "run_times": {"this_property": ["r²SCAN single point (14 atoms, 48 k-points, spin-polarised): 18 s on 16 vCPUs (Intel Xeon).", "NumPy and SciPy, dipolar sum over the spin density: 7 s on 16 vCPUs (Intel Xeon).", "r²SCAN single point with force-theorem magnetic anisotropy, continued from the converged state, 2 runs (14 atoms, 48 k-points, spin-polarised): 43 s and 2.0 min (384-point k-mesh for the non-self-consistent bands) on 16 vCPUs (Intel Xeon).", "r²SCAN+SOC single point, 3 runs (14 atoms, 384 k-points, non-collinear): 2.8 to 3.6 min each on 16 vCPUs (Intel Xeon), summing to 9.9 min.", "Together these used 3.5 vCPU-hours."]}}